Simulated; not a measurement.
{"formula": "PrSiP3", "space_group": "Pna2_1", "property": "spontaneous polarisation and its reversal", "method": {"name": "r²SCAN, with a search for a non-polar structure from which the Berry phase could be followed, at 0 K", "program": "Our DFT code, with our own scripts for that search", "known_error": "In our tests on eight crystals a second program repeated the reference's energy within about 4 meV per atom, but those references all had sound paths to their crystals, and lay less than 200 meV per atom above them."}, "notes": ["The reference was relaxed with its symmetry held, and is given with its own axes, origin and order of sites.", "The search went on to far references, which take a large shear, or a shift of over 1.2 Å for some atom or 0.56 Å as a root mean square.", "Of five far references that were found, DFT was given only the two that a learned potential, PET-OMat, chose after relaxing each itself. No value here is the potential's.", "References were sought only in the crystal's primitive cell. An antipolar order that needs a larger cell wasn't tried, and could lie far lower, even below the crystal.", "The remaining notes are on the crystal's structure and ground state.", "Pr is calculated as trivalent, with its 4f electrons held in the core, so their moment and levels are left out. Its PAW file is pslibrary's, regenerated with an added f projector that was set by agreement with VASP."], "caution": "Some of these results are doubtful; see the notes after them.", "values": {"spontaneous_polarisation_μC_per_cm2": null, "switching_barrier_upper_bound_meV_per_atom": null, "polar_well_depth_upper_bound_meV_per_atom": null, "ideal_switching_field_upper_bound_MV_per_cm": null, "reference_energy_above_the_crystal_meV_per_atom": 130, "reference_structure": {"space_group": "Pnma", "cell": {"a": 5.897, "b": 5.535, "c": 25.992}, "sites": [["Pr", "4c", 0.0244, 0.25, 0.0873], ["Pr", "4c", 0.4758, 0.25, 0.9036], ["Si", "4c", 0.0424, 0.25, 0.7945], ["Si", "4c", 0.0993, 0.25, 0.2919], ["P", "4c", 0.0138, 0.25, 0.3738], ["P", "4c", 0.4134, 0.25, 0.7857], ["P", "4c", 0.4694, 0.25, 0.623], ["P", "4c", 0.4726, 0.25, 0.289], ["P", "8d", 0.1886, 0.0461, 0.5017]]}}, "structure": {"cell": {"a": 5.904, "b": 25.523, "c": 5.738}, "sites": [["Pr", "4a", 0.025, 0.0984, 0], ["Pr", "4a", 0.026, 0.4098, 0.4993], ["Si", "4a", 0.055, 0.7062, 0.4213], ["Si", "4a", 0.1155, 0.2092, 0.4235], ["P", "4a", 0.0187, 0.1281, 0.5025], ["P", "4a", 0.0227, 0.7118, 0.032], ["P", "4a", 0.029, 0.3754, 0.0022], ["P", "4a", 0.0867, 0.2162, 0.0339], ["P", "4a", 0.1836, 0.9977, 0.2979], ["P", "4a", 0.1853, 0.9978, 0.6957]], "relaxed_in": "r²SCAN", "starting_structure": "a calculated one from the Materials Project"}, "ground_state": {"method": "r²SCAN", "program": "our DFT code", "energy_above_hull_meV_per_atom": 0, "magnetic_order_without_4f_moments": "none"}, "notes_on_the_results": {"notes": ["No polarisation or barrier is given. The reference is a non-polar structure halfway to the reversed crystal, but it has no gap, or one under 0.15 eV, in r²SCAN (whose gaps are usually too narrow). Each atom is taken straight to a nearby place of its kind in the reversed copy, so routes on which a group turns far, and most on which layers slide, aren't tried.", "Another reference, in space group Cmce, lies 178 meV per atom above the crystal. It gives no polarisation, since it has no gap, or one under 0.15 eV, in r²SCAN (whose gaps are usually too narrow).", "Another reference, in space group Pbcm, lies 198 meV per atom above the crystal. It gives no polarisation, since it has no gap, or one under 0.15 eV, in r²SCAN (whose gaps are usually too narrow).", "Another reference, in space group Imma, lies 274 meV per atom above the crystal. It gives no polarisation, since it has no gap, or one under 0.15 eV, in r²SCAN (whose gaps are usually too narrow).", "With no path to it, a reference this high says little of how firmly the crystal is polar, and no depth is given for the polar well.", "A far one, in space group P2_1/m, lies 296 meV per atom above the crystal. It gives no polarisation, since it has no gap, or one under 0.15 eV, in r²SCAN (whose gaps are usually too narrow).", "A far one, in space group P2/c, lies 378 meV per atom above the crystal. It gives no polarisation, since it has no gap, or one under 0.15 eV, in r²SCAN (whose gaps are usually too narrow).", "The remaining notes are on the crystal's structure and ground state.", "In r²SCAN, a gap as narrow as this crystal's is often half the real one, or less."]}, "run_times": {"this_property": ["Our DFT code, r²SCAN relaxation, 16 runs (40 atoms): from 26 s (24 k-points, 7 steps) to 2.2 min (140 k-points, 8 steps) on 16 vCPUs (AMD EPYC), summing to 15 min.", "Our DFT code, r²SCAN single point, 5 runs (40 atoms): from 24 s (112 k-points) to 55 s (140 k-points) on 16 vCPUs (AMD EPYC), summing to 3.4 min.", "The learned potential PET-OMat, screening of polarisation-switching paths (40 atoms, 5 paths): 75 s on 4 vCPUs (AMD EPYC).", "Together these used 5.0 vCPU-hours."]}}